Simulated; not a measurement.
{"formula": "MoSe2", "space_group": "R3m", "property": "core-level shift in X-ray photoemission", "of": {"line": "Se 3d", "reference": "2H-NbSe₂, in space group 194"}, "method": {"name": "r²SCAN without spin–orbit coupling, with a core electron taken out of one atom in a supercell of 48 atoms, and the valence electrons relaxed (ΔSCF). Our own script subtracts the reference crystal's result", "program": "VASP 6.6.1, with our DFT code and pydefect 0.10.1 for a charged supercell's images", "known_error": "In our tests on 31 lines of mostly covalent crystals with a gap and no oxygen or halogen, it missed the measured shifts by 0.3 eV on average, usually too high, and by about 0.9 in diamond, AlN and ZnS, while in ionic oxides most shifts were about 1 eV too high."}, "notes": ["The hole leaves the supercell charged. The screening part includes a correction of +0.17 eV for its periodic images, with the electrons' permittivity of 6.9 to 16.1 that our DFT code gives in r²SCAN.", "Counted from the valence band's top, as the known error's measurements of such crystals are too, a shift tells as much of that top as of the atom's charge. Counted from the Fermi level, as most spectra are, the line would lie higher by up to that top's real distance from the conduction band. The top is r²SCAN's, whose error differs between kinds of state, so a small shift between two crystals with unlike tops may be the functional's.", "The sites of Se are numbered as the structure lists them, and a value without a site is the mean over its atoms.", "A positive shift is a higher binding energy than the reference's. The initial-state part is from the level's depth in the ground state, and the screening part is positive where the hole is screened less well than in the reference. Satellites, vibrations and surfaces are left out.", "The level's depth is from the crystal's own cell, and the screening part from two runs of the supercell with the same settings, with the hole and without. There the hole's atom is a species of its own, and the others may have softer PAW files.", "The reference was calculated at its measured structure."], "caution": "The crystal's structure or ground state is in some doubt; see the notes after the results.", "values": {"binding_energy_from_the_valence_band_top_eV": 53.97, "binding_energy_shift_eV": 0.87, "initial_state_part_eV": 0.59, "screening_part_eV": 0.27, "binding_energy_from_the_valence_band_top_by_site_eV": {"Se1": 53.97, "Se2": 53.97}, "binding_energy_shift_by_site_eV": {"Se1": 0.87, "Se2": 0.87}, "initial_state_part_by_site_eV": {"Se1": 0.59, "Se2": 0.6}, "screening_part_by_site_eV": {"Se1": 0.27, "Se2": 0.27}, "counted_from": "the valence band's top", "reference_counted_from": "the Fermi level"}, "structure": {"cell": {"a": 3.308, "c": 19.602}, "sites": [["Mo", "3a", 0, 0, 0], ["Se", "3a", 0, 0, 0.2489], ["Se", "3a", 0, 0, 0.4178]], "relaxed_in": "r²SCAN+rVV10", "starting_structure": "a calculated one from the Open Quantum Materials Database"}, "ground_state": {"method": "r²SCAN+rVV10", "program": "our DFT code", "energy_above_hull_meV_per_atom": 0, "magnetic_order": "none"}, "notes_on_the_results": {"notes": ["The remaining notes are on the crystal's structure and ground state.", "At its size, the gap in r²SCAN+rVV10 is typically 20 to 40% too narrow, by our tests, and can be under half the real one."]}, "run_times": {"this_property": ["Our DFT code, r²SCAN DFPT permittivity and Born charges with their ground state (3 atoms, 578 k-points, further k-points of its own for the field's response): 20 s on 4 vCPUs (AMD EPYC).", "pydefect, image-charge correction: 2 s on 4 vCPUs (AMD EPYC).", "Its runs, timed or not, include those on its reference."]}}